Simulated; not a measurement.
{"formula": "Ba3Sr3As2P4", "space_group": "P-62m", "property": "barrier to an ion's migration", "of": {"ion": "Ba", "charge": 2, "mechanism": "interstitial", "path": "the easiest"}, "method": {"name": "a search for hops in the learned potential PET-MAD, which gave no path to be calculated in r²SCAN+rVV10", "program": "UPET 0.3.1 and ASE 3.30", "known_error": "For insulators' own interstitials we have compared only four barriers with measurements, and plain r²SCAN was 0.2 to 0.4 eV too low for F in three fluorites, and 0.06 for Ag in AgBr."}, "notes": ["The search ran in the learned potential PET-MAD, in a supercell of 72 atoms that repeats every 12.7 Å, with the crystal's lattice held. The interstitial and its saddles were then relaxed again in a cell of 216 atoms (19.1 Å), whose energies are given. The potential has no notion of charge.", "Within one search, any second potential only recalculates the energies, with no atom moved, and its figures aren't given here."], "caution": "Some of these results are doubtful; see the notes after them.", "structure": {"cell": {"a": 8.29, "c": 6.335}, "sites": [["Ba", "3f", 0.368, 0, 0], ["Sr", "3g", 0.6878, 0, 0.5], ["As", "2e", 0, 0, 0.1983], ["P", "4h", "1/3", "2/3", 0.3199]], "relaxed_in": "r²SCAN+rVV10", "starting_structure": "a calculated one from the Open Quantum Materials Database"}, "values": {"barrier_eV": null}, "ground_state": {"method": "r²SCAN+rVV10", "program": "dft", "energy_above_hull_meV_per_atom": 11, "magnetic_order": "none"}, "notes_on_the_results": {"notes": ["No barrier is given, since in the learned potential PET-MAD the extra Ba takes a site of Sr and pushes that atom out, which would then move on in its place.", "The interstitial can rest in several forms. The lowest turned up only along one of the paths, and is at (0.28, 0.28, 0.50), with 2 As at 3.13 Å, 4 P at 3.27 Å and 1 Sr at 3.28 Å (1 atom of Sr has moved 3.0 Å). Form A, which is 0.30 eV higher, is at (0.00, 0.32, 0.50), with 3 Sr at 3.05 to 3.28 Å, 4 P at 3.06 Å and 2 As at 3.19 Å. Form B, which is 0.48 eV higher, is at (0.00, 0.66, 0.00), with 2 As at 3.14 Å, 4 P at 3.28 Å, 2 Sr at 3.40 Å and 3 Ba at 3.05 to 3.28 Å.", "Energies are counted from the interstitial's lowest form. The interstitial's lowest hops are one from form B to form B, in which 2 atoms move together, by 2.94 and 2.41 Å, with its saddle at 1.07 eV; one from form A to form A, of 4.56 Å along ⟨1 −1 0⟩, at 1.11 eV; one from form A to form A, of 4.90 Å along ⟨1 −1 0⟩, at 1.24 eV; one from form A to form B, in which 2 atoms move together, by 3.20 and 2.41 Å, at 1.56 eV; one from form B to form B, in which 2 atoms move together, by 2.95 and 2.94 Å, at 1.57 eV. Of 11 candidate hops, 9 were followed to a saddle, and 3 of those proved to be several hops in a row.", "As the potential relaxes them, without DFT, the hops that it followed to a saddle cross the crystal in the ab plane at 1.07 eV, which fails a check and may be far off. That figure doesn't count as a value. Every barrier, place, length and energy here, but the perfect crystal's, comes from structures that the learned potential relaxed and DFT didn't.", "The remaining notes are on the crystal's structure and ground state.", "At its size, the gap in r²SCAN+rVV10 is typically 20 to 40% too narrow, by our tests, and can be under half the real one."]}, "run_times": {"this_property": ["The learned potential PET-MAD, relaxations and nudged elastic bands for an interstitial's hops, then single points of the smaller cell in PET-OMat (73 atoms, at least 9 paths, minima and saddles relaxed again with 217 atoms): 20 min on 16 vCPUs (AMD EPYC)."]}}